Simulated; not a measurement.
{"formula": "Rh5Ga2Si", "space_group": "Pbam", "property": "electric field gradients and quadrupole couplings", "method": {"name": "r²SCAN", "program": "dft", "known_error": "In our tests on 74 crystals, 83 quadrupole couplings of various elements lay typically 10% from the measured ones, and within 25% four times in five, though small ones can be far off."}, "notes": ["The gradients are for atoms at rest. Vzz is the tensor's principal value of largest size. A coupling is the size of eQVzz/h, for the isotope's tabulated quadrupole moment Q (Stone, IAEA, INDC(NDS)-0833, 2021). A site's number counts its element's sites in the structure's order."], "caution": "Some of these results are doubtful; see the notes after them.", "structure": {"cell": {"a": 5.272, "b": 10.067, "c": 4.055}, "sites": [["Rh", "2a", 0, 0, 0], ["Rh", "4g", 0.1354, 0.276, 0], ["Rh", "4h", 0.163, 0.6058, 0.5], ["Ga", "4h", 0.1328, 0.8593, 0.5], ["Si", "2c", 0, 0.5, 0]], "relaxed_in": "r²SCAN", "starting_structure": "a calculated one from the Alexandria database"}, "values": {"sites": {"Rh1": {"Vzz_1e21_V_per_m2": 2.24, "asymmetry": 0.05}, "Rh2": {"Vzz_1e21_V_per_m2": 1.94, "asymmetry": 0.36}, "Rh3": {"Vzz_1e21_V_per_m2": 3.52, "asymmetry": 0.12}, "Ga": {"Vzz_1e21_V_per_m2": 5.31, "asymmetry": 0.2, "Vzz_axis": "at 55° to its shortest bond (to Rh)", "isotope": "69Ga", "quadrupole_coupling_size_MHz": 22.0, "highest_NQR_line_MHz": 11.1}, "Si": {"Vzz_1e21_V_per_m2": 2.62, "asymmetry": 0.6}}}, "ground_state": {"method": "r²SCAN", "program": "dft", "energy_above_hull_meV_per_atom": 0, "magnetic_order": "none"}, "notes_on_the_results": {"notes": ["By Löwdin's projections, Ga's p orbital along the axis of Vzz holds 0.69 electrons, and the two across it 0.76 each on average. These counts move charge from anions to cations, so they compare only between sites with like neighbours, and to about 0.03 electron. In our tests an imbalance of under 0.2 electron followed the gradient poorly.", "At Rh1, Rh2, Rh3 and Si, a coarser mesh of k-points may change the gradient by up to a quarter, or by 0.04 × 10²¹ V/m² where it is small."]}, "run_times": {"this_property": ["r²SCAN single point with electric field gradients, 2 runs (16 atoms): 17 s (400 k-points) and 35 s (864 k-points) on 16 vCPUs (AMD EPYC).", "r²SCAN single point (16 atoms, 400 k-points): 21 s on 16 vCPUs (Intel Xeon).", "Together these used 19 vCPU-minutes."]}}